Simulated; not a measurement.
{"formula": "Mg2GaVN4", "space_group": "Pmn2_1", "property": "band gap", "method": {"name": "HSE06, without phonons or spin–orbit coupling, but for the values that name the coupling", "program": "dft", "known_error": "In our tests on 150 semiconductors to which it gave 1 to 4 eV, HSE06 missed the measured gap by 0.3 eV on average, and was up to about 1 eV too narrow in ionic ones."}, "notes": ["HSE06's band edges were sought on its k-mesh, at points where the ground state's bands lie at or near their edges, and where its own levels pointed to a narrower gap. So a place that symmetry doesn't fix is usually taken from those bands, and is only rough.", "Coordinates of k are in the reciprocal axes of the conventional cell."], "structure": {"cell": {"a": 6.43, "b": 5.715, "c": 5.151}, "sites": [["Mg", "4b", 0.2495, 0.1711, 0], ["Ga", "2a", 0, 0.3408, 0.4946], ["V", "2a", 0, 0.6642, 0.9921], ["N", "2a", 0, 0.3711, 0.1166], ["N", "2a", 0, 0.6503, 0.6464], ["N", "4b", 0.2395, 0.8167, 0.0913]], "relaxed_in": "r²SCAN", "starting_structure": "a calculated one from the Alexandria database"}, "values": {"band_gap_eV": 3.62, "gap_type": "indirect", "valence_top_at": "near k = (0, 0, 0.35)", "conduction_bottom_at": "zone-boundary point k = (0, 0.5, 0)", "least_direct_gap_eV": 3.74, "least_direct_gap_at": "near k = (0, 0.04, 0.44)", "band_gap_with_spin_orbit_eV": 3.62}, "ground_state": {"method": "r²SCAN", "program": "dft", "energy_above_hull_meV_per_atom": 31, "band_gap_eV": 2.69, "magnetic_order": "none"}, "notes_on_the_results": {"notes": ["Spin–orbit coupling doesn't change the gap in r²SCAN on this structure, and so is taken not to change HSE06's."]}, "run_times": {"this_property": ["HSE06 single point with band energies (16 atoms, 54 k-points, bands at 9 k-points): 29 s on 16 vCPUs (AMD EPYC).", "r²SCAN+SOC single point with band energies (16 atoms, 48 k-points, with a search for the band edges over many further k-points): 37 s on 16 vCPUs (AMD EPYC).", "Together these used 18 vCPU-minutes.", "Of these, the runs added for a study of the band edges with spin–orbit coupling (methods run: r²SCAN+SOC) used 9.9 vCPU-minutes.", "A calculation may also rest on runs that weren't added for it."]}}